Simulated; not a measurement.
{"formula": "Rb3Y2PuTe6", "space_group": "C2/m", "property": "refractive index and optical absorption", "method": {"name": "r²SCAN+rVV10 by independent particles, moved to HSE06's gap, without excitons, local fields, phonons or spin–orbit coupling", "program": "dft", "known_error": "We have no test on magnets, and in our tests on 54 other crystals with direct gaps over 1.2 eV, it missed the refractive index measured below the gap by 3% on average."}, "notes": ["Spin–orbit coupling, which is left out, splits a partly filled f shell, and may change the gap and this spectrum markedly.", "The onsets share the error of HSE06's gap. We have no test on such magnets, and in our tests on four magnetic dioxides of actinides HSE06 missed the measured gap by 0.3 eV on average.", "The remaining notes are on the crystal's structure and ground state.", "A partly filled 5f shell has several states in r²SCAN, and a calculation can end in one that is up to 0.1 eV per atom above the lowest, with another gap and another ranking of the magnetic orders.", "With moments on an open 5f shell, the gap in r²SCAN+rVV10 was typically one to two thirds of HSE06's in our tests, both without spin–orbit coupling, which may narrow them.", "r²SCAN+rVV10 can choose the wrong magnetic order, or give one to a crystal that really has none."], "caution": "Some of these results are doubtful; see the notes after them.", "structure": {"cell": {"a": 7.838, "b": 13.609, "c": 8.811, "beta": 107.3}, "sites": [["Rb", "2a", 0, 0, 0], ["Rb", "4g", 0, 0.335, 0], ["Y", "4h", 0, 0.1669, 0.5], ["Pu", "2d", 0, 0.5, 0.5], ["Te", "4i", 0.2292, 0, 0.7021], ["Te", "8j", 0.2369, 0.3307, 0.7029]], "relaxed_in": "r²SCAN+rVV10", "starting_structure": "a calculated one from the Alexandria database"}, "values": {"refractive_index_at_long_wavelengths": 2.35, "electronic_permittivity": 5.51, "refractive_index_at_589_nm": 2.54, "refractive_index_at_589_nm_by_polarisation": {"nearly perpendicular to the ab plane": 2.37, "at 32° from b": 2.62, "at 32° from a": 2.63}, "birefringence_at_long_wavelengths": 0.156, "birefringence_at_589_nm": 0.26, "abbe_number": null, "onset_of_direct_absorption_at_1_per_μm_eV": 2.34, "onset_above_band_gap_eV": 0.36, "onset_of_direct_absorption_at_10_per_μm_eV": 3.25, "direct_absorption_at_589_nm_per_μm": 0, "efficiency_of_an_ideal_solar_cell_0.5_μm_thick_by_direct_absorption_percent": 10.3}, "ground_state": {"method": "r²SCAN+rVV10", "program": "dft", "energy_above_hull_meV_per_atom": 0, "magnetic_order": "antiferromagnetic"}, "notes_on_the_results": {"notes": ["Every transition is moved up by 1.14 eV, which makes the least direct gap 2.11 eV, as in HSE06. The band gap in HSE06 is 1.98 eV, and without phonons nothing is absorbed between the two.", "The transition across r²SCAN+rVV10's least direct gap is forbidden or nearly so: its Kane energy 2|p|²/m is under 0.01 eV. The first transition at that point whose mean Kane energy is 1 eV or more lies 1.77 eV higher.", "Some polarisation reaches 1 per μm at 2.33 eV, but from 2.46 to 2.64 eV none does, and only at 2.84 eV do they all. The first polarisation lies at 33° from a and the last nearly perpendicular to the ab plane, 89° apart. In between, the strongest absorption falls back to 0.27 per μm, at 2.58 eV.", "Up to 9 eV, the mean ε₂, smoothed by 0.1 eV, has peaks of 6.9 at 4.2 eV and 7.6 at 6.4 eV.", "The mean index rises by 0.1642 from 656 to 486 nm, for an Abbe number of 9.4, which doesn't count, since the crystal absorbs at or near those wavelengths.", "Sunlight (AM1.5G) offers 15.0 mA/cm² above the band gap of 1.98 eV, of which a film 500 nm thick on a mirror, with no reflection at its front, absorbs 6.7 by direct transitions. With only the radiative loss of a perfect absorber with that gap, a film's efficiency would be 10.3%. That is as uncertain as the absorption near the edge.", "The shift exceeds the gap that it corrects, so the strength of the absorption near the edge is uncertain. Where that absorption is strong, the index is uncertain too, even at long wavelengths. In a magnet one shift for all transitions is crude, and those within an ion's own shell, which colour many such crystals, are missing. Its magnetic order, with its orbitals, has less symmetry than the given structure, and so adds to any difference between polarisations. Domains, or warmth, would average that part out. With Pu, spin–orbit coupling could lower the edge by anything from almost nothing to about 1.2 eV, and no value from this spectrum is corrected for that. If p, d or f levels of Pu and Te form a band edge, spin–orbit coupling mixes them, which can brighten a weak or forbidden transition, though not one that parity forbids, and can shrink the spread between polarisations. r²SCAN+rVV10 misplaces the f levels of Pu, so the transitions from or to them are unreliable.", "A weaker band lies below the main absorption, and the onset at 1 per μm may be either's.", "The remaining notes are on the crystal's structure and ground state.", "The ground state's moments on plutonium are the spins alone, without the orbital moments that spin–orbit coupling brings. The real moments on plutonium, and their order, may be quite different, or they may vanish.", "In its magnetic order, a distortion strains the crystal by up to 0.2%, which is averaged out in the structure that is given."]}, "run_times": {"this_property": ["HSE06 single point with band energies, 2 runs (24 atoms, 8 k-points, bands at 6 k-points, spin-polarised): 32 to 33 min each on 32 vCPUs (Intel Xeon).", "PBEsol+U single point, 2 runs (24 atoms, 4 k-points, spin-polarised): 21 to 76 s each on 4 vCPUs (Intel Xeon).", "PBEsol+U search for the lowest filling of the orbitals (24 atoms, 4 k-points, spin-polarised, light settings): 6.9 min on 4 vCPUs (Intel Xeon).", "r²SCAN+rVV10 single point with independent-particle optics, 2 runs (24 atoms, 72 k-points, spin-polarised): 14 min (1 k-point for the optics, 85 empty bands) and 2.1 h (195 empty bands, k·p interpolation between the k-points) on 16 vCPUs (Intel Xeon).", "Together these used 73 vCPU-hours."]}}